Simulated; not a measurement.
{"formula": "Rb2AuF6", "space_group": "C2/m", "property": "Bader charges", "method": {"name": "r²SCAN, with Bader's analysis of the density", "program": "our DFT code", "known_error": "In our tests on over 100 crystals, our DFT code's and VASP's mean charges of an element differed by 0.01 e in the median, and by about 0.3 e at most, in perchlorates, where our DFT code's match a calculation with all the electrons."}, "notes": ["Sites are numbered by element in the order of the structure's list, and are given only where an element's atoms differ by 0.05 e or more.", "A Bader charge is not an oxidation state: in a salt it's usually smaller, and in an alloy it also counts how the atoms share the space.", "Our own script averages the atoms' charges, and gives any maximum of the density on a bond between two like atoms of a non-metal or metalloid to those atoms.", "The values leave out spin–orbit coupling.", "The remaining notes are on the crystal's structure and ground state.", "r²SCAN can choose the wrong magnetic order, or give one to a crystal that really has none."], "caution": "The crystal's structure or ground state is in some doubt; see the notes after the results.", "structure": {"cell": {"a": 10.746, "b": 5.869, "c": 4.772, "beta": 89.87}, "sites": [["Rb", "4i", 0.3278, 0, 0.7151], ["Au", "2a", 0, 0, 0], ["F", "4i", 0.1755, 0, 0.2217], ["F", "8j", 0.0735, 0.2396, 0.7728]], "relaxed_in": "r²SCAN", "starting_structure": "a calculated one from the Alexandria database"}, "values": {"mean_charges_e": {"Rb": 0.92, "Au": 1.86, "F": -0.62}, "charges_of_unlike_sites_e": {"F1": -0.67, "F2": -0.59}, "mean_basin_volumes_Å3": {"Rb": 24.1, "Au": 13.2, "F": 14.8}}, "ground_state": {"method": "r²SCAN", "program": "our DFT code", "energy_above_hull_meV_per_atom": 0, "magnetic_order": "antiferromagnetic"}, "notes_on_the_results": {"notes": ["The remaining notes are on the crystal's structure and ground state.", "Without a U, the gap in r²SCAN of a compound with moments on an open d shell can be several times too narrow."]}, "run_times": {"this_property": ["Our DFT code, r²SCAN single point with Bader charges (18 atoms, 128 k-points, spin-polarised): 43 s on 16 vCPUs (Intel Xeon)."]}}